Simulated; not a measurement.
{"formula": "La6C2O3N", "space_group": "C2/m", "property": "optical response and colour of a metal", "method": {"name": "r²SCAN", "program": "dft", "known_error": "In our tests on 21 metals, its reflectance near 633 nm missed the measured one by 4 percentage points in the median, but by 19 to 28 in copper, TiN and AuAl₂, and in an earlier test by 38 in VN."}, "notes": ["The spectrum is that of independent particles, without local fields or spin–orbit coupling. The free electrons' damping isn't calculated, but taken as 0.1 eV. The transitions between bands are smeared by 0.1 eV, and their lifetimes, which would smooth peaks and dips, are left out.", "A reflectance is a flat surface's at normal incidence, and the colour is that of its mirror reflection in daylight. They and ε are means over polarisations. The film is free-standing and has that mean ε, and the sunlight is AM1.5G. The sphere is far smaller than the wavelength, and a value for a range is a mean over photon energy. The dip is the lowest clear local minimum from 390 to 750 nm, and its place is only rough.", "r²SCAN misplaces the f levels of La, so the transitions from or to them are unreliable.", "The lowest plasmon is taken as the first energy at which ε₁ rises through zero with an ε₂ under 2, or under 5 if that zero is sharp. The strongest peak of energy loss can lie far higher. Over 8 eV ε₁ often grazes zero, so the plasmon can be many eV wide, and another zero could have counted. Its energy hasn't been tested against measurement."], "values": {"unscreened_plasma_energy_of_free_electrons_eV": 3.11, "least_unscreened_plasma_energy_over_polarisations_eV": 3.01, "polarisation_of_plasmon_and_onset": "none, as they are those of the mean ε", "lowest_plasmon_eV": 11.55, "interband_onset_eV": null, "reflectance_percent": {"450 nm": 19, "550 nm": 21, "633 nm": 21, "650 nm": 21}, "permittivity_at_633_nm": {"ε1": 3.7, "ε2": 4.2}, "dip_in_reflectance": {"wavelength_nm": 410, "reflectance_percent": 17}, "interband_ε2": {"0.5 eV": 1.5, "0.75 eV": 0.66, "1 eV": 3.1, "1.25 eV": 4.5, "1.5 eV": 4.8, "2 eV": 3.9, "3 eV": 2.9, "5 eV": 3.8}, "colour_CIELAB": {"L*": 53, "a*": -3, "b*": 3, "C*": 4}, "sunlight_absorbed_by_an_opaque_piece_percent": 71, "daylight_through_a_10_nm_film_percent": 65, "width_of_hyperbolic_range_eV": 0.0, "absorption_of_a_small_sphere_in_water_um2_per_um3": {"400 to 700 nm": 13, "700 to 1350 nm": 12}, "mean_interband_ε2_from_800_to_2500_nm": 2.9}, "structure": {"cell": {"a": 6.522, "b": 11.305, "c": 6.471, "beta": 109.68}, "sites": [["La", "4i", 0.2505, 0, 0.2446], ["La", "8j", 0.2483, 0.3343, 0.2472], ["C", "4g", 0, 0.1657, 0], ["O", "2c", 0, 0, 0.5], ["O", "4h", 0, 0.3291, 0.5], ["N", "2b", 0, 0.5, 0]], "relaxed_in": "r²SCAN", "starting_structure": "a calculated one from the Alexandria database"}, "ground_state": {"method": "r²SCAN", "program": "dft", "energy_above_hull_meV_per_atom": 29, "magnetic_order": "none"}, "notes_on_the_results": {"notes": ["The free electrons' plasma energy is 3.11 eV (3.3 at 42° from a, 3.1 at 22° from c and 3.0 along b). The mean ε₁ first rises through zero at 0.97 eV, but with an ε₂ of 3.9 that is too damped to count as a plasmon. With such a loss a zero counts only if its width is under a fifth of its energy, and this one's width is 0.41 eV. The lowest zero that is sharp, or has little loss, is the plasmon at 11.55 eV.", "Up to 8 eV, the mean ε₂ of the transitions between bands has local peaks of 4.8 at 1.5 eV and 5.2 at 4.2 eV. It is already over 1 at 0.3 eV, the lowest energy that is looked at, so no onset is given. But it falls under 1 higher up. Counting only energies below 5 eV, it stays there longest from 0.57 eV, and that stretch ends at 0.81 eV. A clear window, in which it stays under 1 just above the plasmon, is looked for only where the plasmon lies under 5 eV.", "Between 0.5 and 5 eV, a small sphere of it in water absorbs with its most prominent peak at 0.84 eV, where its cross-section for each volume is 31 μm² per μm³ and ε is −3.8 + 2.5i for the polarisation that absorbs most. The sphere's plasmon needs ε₁ near −3.5 and a small ε₂."]}, "run_times": {"this_property": ["r²SCAN single point with independent-particle optics (12 atoms, 288 k-points, 144-point k-mesh for the optics, 188 bands, k·p interpolation between the k-points): 73 s on 16 vCPUs (AMD EPYC)."]}}